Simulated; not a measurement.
{"formula": "TlOsTaO6", "space_group": "Cm", "property": "effective masses", "method": {"name": "r²SCAN without spin–orbit coupling or phonons, as the bare bands' conductivity masses, averaged over each edge's carriers at 300 K", "program": "The DFT code and BoltzTraP2 26.3.1"}, "notes": ["A carrier's mass is the harmonic mean over directions.", "The distance to the next band is the least at one k-point, among the states within 0.1 eV of the edge.", "A density-of-states mass is that of one band with both spins which would hold as many carriers.", "Spin–orbit coupling on its heavy atoms can change the masses markedly.", "The moments are held in their order, which a real crystal may have lost at 300 K. Another order, even of nearly the same energy, can halve or double a heavy mass.", "Coordinates of k are in the reciprocal axes of the conventional cell.", "The remaining notes are on the crystal's structure and ground state.", "The magnetic orders were compared without spin–orbit coupling, which is strong on Os, and can change which is lowest.", "r²SCAN can choose the wrong magnetic order, or give one to a crystal that really has none."], "caution": "Some of these results are doubtful; see the notes after them.", "values": {"electron_mass_mₑ": 6.0, "electron_masses_by_direction_mₑ": {"at 15° from the normal to the ab plane": 3.7, "along b": 5.4, "at 15° from a": 26}, "electron_density_of_states_mass_mₑ": 4.3, "effective_density_of_conduction_states_at_300_K_per_cm3": 2.2e+20, "conduction_bottom_at": "near k = (0.51, 0, −0.38)", "distance_to_the_next_conduction_band_of_its_spin_eV": 0.05, "distance_to_the_conduction_bottom_of_the_other_spin_eV": 0.09, "hole_mass_mₑ": 4.8, "hole_masses_by_direction_mₑ": {"along b": 3.4, "at 16° from the normal to the ab plane": 4.2, "at 16° from a": 9.9}, "hole_density_of_states_mass_mₑ": 3.8, "effective_density_of_valence_states_at_300_K_per_cm3": 1.8e+20, "valence_top_at": "zone-boundary point k = (0.5, 0.5, −0.5)", "distance_to_the_next_valence_band_of_its_spin_eV": 0.08, "distance_to_the_valence_top_of_the_other_spin_eV": 0.05}, "structure": {"cell": {"a": 12.718, "b": 7.338, "c": 12.578, "beta": 110.6}, "sites": [["Tl", "2a", 0, 0, 0], ["Tl", "2a", 0.1364, 0, 0.3979], ["Tl", "2a", 0.499, 0, 0.5064], ["Tl", "2a", 0.6356, 0, 0.9028], ["Os", "2a", 0.1213, 0, 0.7181], ["Os", "2a", 0.38, 0, 0.9613], ["Os", "2a", 0.6255, 0, 0.2149], ["Os", "2a", 0.8804, 0, 0.4615], ["Ta", "4b", 0.3657, 0.2475, 0.7056], ["Ta", "4b", 0.3724, 0.2558, 0.2106], ["O", "2a", 0.0341, 0, 0.5606], ["O", "2a", 0.2283, 0, 0.8645], ["O", "2a", 0.3575, 0, 0.2424], ["O", "2a", 0.4145, 0, 0.685], ["O", "2a", 0.538, 0, 0.0548], ["O", "2a", 0.7334, 0, 0.3638], ["O", "2a", 0.857, 0, 0.7511], ["O", "2a", 0.9166, 0, 0.1765], ["O", "4b", 0.0416, 0.1833, 0.7501], ["O", "4b", 0.0442, 0.3165, 0.2453], ["O", "4b", 0.2161, 0.1801, 0.6773], ["O", "4b", 0.2211, 0.3208, 0.1756], ["O", "4b", 0.3492, 0.3118, 0.5529], ["O", "4b", 0.3526, 0.1826, 0.0513], ["O", "4b", 0.4197, 0.1804, 0.8731], ["O", "4b", 0.424, 0.3144, 0.3724]], "relaxed_in": "r²SCAN", "starting_structure": "a calculated one from the Alexandria database"}, "ground_state": {"method": "r²SCAN", "program": "dft", "energy_above_hull_meV_per_atom": 37, "magnetic_order": "ferrimagnetic"}, "notes_on_the_results": {"notes": ["The gap of these bands, 0.20 eV, is well under HSE06's, 0.86, but HSE06 can overstate the gaps of such compounds, so either may be the nearer.", "The real crystal may be a metal, without these band edges.", "The remaining notes are on the crystal's structure and ground state.", "The crystal's relaxation began in space group Imma with 18 atoms in the primitive cell, and didn't keep that symmetry.", "Against the structure on which the magnetic orders were first compared, the lowest one's relaxation strains the crystal by up to 1.3% and shifts atoms by up to 0.87 Å.", "The ground state's band edges weren't searched for again with spin–orbit coupling, so its gap with that may be too wide.", "Without a U, the gap in r²SCAN of a compound with moments on an open d shell can be several times too narrow."], "on_the_method": {"known_error": "We have no test on magnets or on bands as narrow as its electrons' and holes', whose masses depend strongly on the functional, and whose real carriers often hop as small polarons."}}, "run_times": {"this_property": ["r²SCAN single point with band energies, 6 runs (36 atoms, 192 k-points, spin-polarised): from 2.5 min (bands at 180 k-points) to 15 min (bands at 320 k-points) on 16 vCPUs, summing to 39 min.", "BoltzTraP2, band interpolation and Boltzmann transport (36 atoms, 13 bands, 422 irreducible k-points): 7 s on 4 vCPUs (AMD EPYC).", "Together these used 10 vCPU-hours."]}}